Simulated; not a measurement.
{"formula": "Ba2PdOsO6", "space_group": "C2/m", "property": "relaxed structure and formation energy", "method": {"name": "r²SCAN", "program": "dft", "known_error": "On oxides and halides in our tests, it missed measured formation enthalpies by 0.07 eV per atom and volumes by 1% on average. Its competing phases and elements may have used any of our builds. Put on one zero, their energies agreed within 0.13 meV per atom in nine of ten, but about one magnetic run in fifty ended in another state."}, "notes": ["A learned potential took the relaxation's first steps, and DFT finished it. No distortion of lower symmetry was looked for, except any that an order of spins or orbitals brings, so the crystal may be unstable against one.", "The values with spin–orbit coupling rest on a further run, with no atom moved and the spins started along c. All the others leave it out.", "The hull is built from a list of measured and predicted phases of these elements, in the same method. Most of those were relaxed by a learned potential and then loosely by DFT, which in a few left the potential's cell as it was.", "In our tests the cohesive energies of 22 transition metals missed by 0.4 eV per atom on average, and a compound carries its elements' errors in proportion.", "A label such as O1 counts that element's sites, in the structure's order.", "The formation energy is relative to bcc Ba, fcc Pd (ferromagnetic in r²SCAN, unlike the real metal; the moments lower that metal by about 10 meV per Pd atom), hcp Os and O₂ molecules.", "Our list of phases has no other structure of this formula, so none was compared.", "Without a U, r²SCAN can turn an insulating oxide or halide with moments into a metal.", "The magnetic orders were compared without spin–orbit coupling, which is strong on Os, and can change which is lowest.", "r²SCAN can give a metal moments that are too large, or that the real one lacks, and can choose the wrong order."], "caution": "Some of these results are doubtful; see the notes after them.", "values": {"formation_energy_eV_per_atom": -1.878, "energy_above_hull_meV_per_atom": 47, "cohesive_energy_eV_per_atom": 5.21, "band_gap_eV": 0.0, "states_at_fermi_level_per_eV_per_atom": 0.06, "unenhanced_sommerfeld_coefficient_mJ_per_K2_per_mol_of_atoms": 0.14, "density_g_per_cm3": 7.52, "volume_Å3_per_atom": 14.74, "magnetic_order": "antiferromagnetic", "kind_of_order_is_decided_in_this_method": true, "net_moment_μB_per_formula_unit": 0.0, "formation_energy_with_spin_orbit_eV_per_atom": -1.882, "band_gap_with_spin_orbit_eV": 0.0, "states_at_fermi_level_with_spin_orbit_per_eV_per_atom": 0.06, "dimensions_of_bonding": 3, "is_polar": false, "nearest_neighbours_Å": {"Os–O": 1.91, "Pd–O": 2.02, "Ba–O": 2.63}, "neighbours": {"Ba": "8 O at 2.63 to 2.94 Å [2 more O at 3.40 Å]", "Pd": "4 O at 2.02 Å [PdO₄ square, angles 85 to 95°]", "Os": "6 O (4 at 1.91 and 2 at 1.94 Å) [OsO₆ octahedron, angles 86 to 94°]", "O1": "1 Os at 1.94 Å and 4 Ba (1 at 2.63, 2 at 2.79 and 1 at 2.94 Å)", "O2": "1 Os at 1.91 Å, 1 Pd at 2.02 Å (Os–O–Pd 147°) and 2 Ba at 2.75 and 2.76 Å"}, "shortest_distances_of_other_pairs_Å": {"Ba–Pd": 3.35, "Ba–Os": 3.52, "Ba–Ba": 3.67, "Pd–Os": 3.77}, "lowest_mixture_of_other_formulas": [{"formula": "Ba3Os2O9", "space_group": "R-3m", "share_of_atoms": 0.42, "formation_energy_eV_per_atom": -2.135, "structure_is_by_analogy": true}, {"formula": "Ba11Os4O24", "space_group": "I4_1/a", "share_of_atoms": 0.39, "formation_energy_eV_per_atom": -2.364, "structure_is_from": "the Materials Project"}, {"formula": "PdO", "space_group": "P4_2/mmc", "share_of_atoms": 0.18, "formation_energy_eV_per_atom": -0.586, "structure_is_from": "the Materials Project"}, {"formula": "Pd", "share_of_atoms": 0.01}], "energy_above_that_mixture_meV_per_atom": 47}, "structure": {"cell": {"a": 11.032, "b": 5.43, "c": 5.235, "beta": 109.92}, "sites": [["Ba", "4i", 0.2315, 0, 0.7192], ["Pd", "2a", 0, 0, 0], ["Os", "2d", 0, 0.5, 0.5], ["O", "4i", 0.3227, 0, 0.2526], ["O", "8j", 0.0539, 0.2518, 0.3025]], "relaxed_in": "r²SCAN", "before_relaxation": {"source": "a calculated one from the Alexandria database", "space_group": "C2/m", "cell": {"a": 11.152, "b": 5.512, "c": 5.324, "beta": 110.18}, "sites": [["Ba", "4i", 0.2315, 0, 0.7191], ["Pd", "2a", 0, 0, 0], ["Os", "2d", 0, 0.5, 0.5], ["O", "4i", 0.3238, 0, 0.2502], ["O", "8j", 0.0548, 0.2524, 0.3043]]}}, "notes_on_the_results": {"notes": ["The states at the Fermi level are averaged over about 0.1 eV. Its bands overlap so little that this average may be what gives it most of them, so they and the Sommerfeld coefficient are only rough.", "Through its 8 O, Ba shares faces with 2 Ba and 1 Os, edges with 2 Ba, 1 Pd and 2 Os, and corners with 4 Ba, 2 Pd and 1 Os. Through its 4 O, Pd shares edges with 2 Ba, and corners with 4 Ba and 4 Os. Through its 6 O, Os shares faces with 2 Ba, edges with 4 Ba, and corners with 2 Ba and 4 Pd.", "Any gap is under 0.05 eV, as the valence and conduction bands touch or nearly do. They are at most 0.01 eV apart.", "With spin–orbit coupling it has no gap, as the valence and conduction bands touch."]}, "run_times": {"relaxation_and_ground_state": ["The learned potential PET-MAD, first guess at the structure, which DFT may not use (10 atoms): 15 s on 4 vCPUs (AMD EPYC).", "r²SCAN single point, 4 runs (10 atoms): from 19 s (72 k-points, spin-polarised) to 31 s (192 k-points, spin-polarised, light settings) on 4 vCPUs (Intel Xeon), summing to 94 s.", "r²SCAN single point, 14 runs (spin-polarised): from 10 s (10 atoms, 216 k-points, light settings) to 71 s (20 atoms, 320 k-points) on 16 vCPUs (Intel Xeon), summing to 5.6 min.", "r²SCAN relaxation, 2 runs (spin-polarised, 5 steps): 34 s (10 atoms, 245 k-points) and 37 s (20 atoms, 144 k-points) on 16 vCPUs (Intel Xeon).", "r²SCAN single point with band energies, 2 runs (20 atoms, 320 k-points, spin-polarised): 44 s (bands at 21 k-points) and 2.0 min (bands at 222 k-points) on 16 vCPUs (Intel Xeon).", "r²SCAN single point with density of states (20 atoms, 81 k-points, 648-point k-mesh for the density of states, spin-polarised): 80 s on 16 vCPUs (Intel Xeon).", "r²SCAN+SOC single point with density of states (20 atoms, 81 k-points, 648-point k-mesh for the density of states): 12 min on 16 vCPUs (Intel Xeon).", "r²SCAN+SOC single point with band energies (20 atoms, 81 k-points, bands at 11 k-points): 72 s on 16 vCPUs (Intel Xeon).", "Together these used 6.4 vCPU-hours."]}}